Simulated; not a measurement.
{"formula": "MgIrP", "space_group": "P2_1/c", "property": "electric field gradients and quadrupole couplings", "method": {"name": "r²SCAN", "program": "dft", "known_error": "These runs use's own PAW data, which differ from the ground state's."}, "notes": ["The gradients are for atoms at rest. Vzz is the tensor's principal value of largest size. A coupling is the size of eQVzz/h, for the isotope's tabulated quadrupole moment Q (Stone, IAEA, INDC(NDS)-0833, 2021).", "Spin–orbit coupling is left out, which can move the gradients at and beside Ir. In our tests it moved some heavy elements' by next to nothing, and Bi's in Bi₂Se₃ by over half."], "caution": "Some of these results are doubtful; see the notes after them.", "values": {"sites": {"Mg": {"Vzz_1e21_V_per_m2": 0.96, "asymmetry": 0.91, "isotope": "25Mg", "quadrupole_coupling_size_MHz": 4.63, "highest_NQR_line_MHz": 1.24}, "Ir": {"Vzz_1e21_V_per_m2": 5.95, "asymmetry": 0.88, "Vzz_axis": "at 65° to its shortest bond (to P)", "isotope": "191Ir", "quadrupole_coupling_size_MHz": 117, "highest_NQR_line_MHz": 65.8}, "P": {"Vzz_1e21_V_per_m2": -4.15, "asymmetry": 0.74}}}, "structure": {"cell": {"a": 5.334, "b": 5.172, "c": 7.51, "beta": 116.39}, "sites": [["Mg", "4e", 0.2108, 0.1106, 0.3839], ["Ir", "4e", 0.3741, 0.6184, 0.3064], ["P", "4e", 0.2055, 0.6134, 0.5372]], "relaxed_in": "r²SCAN", "starting_structure": "a calculated one from the Open Quantum Materials Database"}, "ground_state": {"method": "r²SCAN", "program": "dft", "energy_above_hull_meV_per_atom": 27, "magnetic_order": "none"}, "notes_on_the_results": {"notes": ["By Löwdin's projections in the DFT code, Ir's d orbitals hold 8.36 electrons, and dxy + dx²−y² − (dxz + dyz)/2 − dz² is −0.25, with z along the axis of Vzz. These counts move charge from anions to cations, so they compare only between sites with like neighbours, and to about 0.03 electron. A positive imbalance makes Vzz more positive, but uneven p orbitals, which aren't counted, often outweigh it.", "The gradient at Ir is less sure than the known error says.", "At Mg and P, a coarser mesh of k-points may change the gradient by up to a quarter, or by 0.04 × 10²¹ V/m² where it is small.", "Where the asymmetry is near 1, Vzz's sign and axis say little."]}, "run_times": {"this_property": ["r²SCAN single point with electric field gradients (12 atoms, 1,008 k-points): 89 s on 4 vCPUs (Intel Xeon).", "r²SCAN single point with electric field gradients on a coarser k-mesh as a check (12 atoms, 480 k-points): 33 s on 4 vCPUs (Intel Xeon).", "r²SCAN single point (12 atoms, 480 k-points): 15 s on 16 vCPUs (AMD EPYC).", "Together these used 12 vCPU-minutes."]}}